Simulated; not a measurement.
{"formula": "VPS4", "space_group": "P-1", "property": "magnetic ordering temperature, exchange couplings and magnons", "method": {"name": "r²SCAN+rVV10 fit to collinear orders' energies, with a classical Monte Carlo", "program": "The DFT code and UppASD 6.0.2", "known_error": "On insulators in our tests, it came within a quarter of the measured ordering temperature for 8 of 17, and was mostly too high."}, "notes": ["The couplings are from the energies of collinear orders, with the relaxed crystal held. 22 runs were made, in cells of up to 24 atoms. The k-meshes have 24 to 48 points.", "The magnons are from linear spin-wave theory without anisotropy.", "The Curie–Weiss temperature is much rougher than an ordering temperature, and can have the wrong sign where couplings compete.", "A coupling's neighbours are the number of such pairs that an atom of its first site has, on average.", "With the same couplings, quantum spins S would have mean-field and Curie–Weiss temperatures (S + 1)/S times as large as these classical ones.", "The remaining notes are on the crystal's structure and ground state.", "Without a U, the gap in r²SCAN+rVV10 of a compound with moments on an open d shell can be several times too narrow.", "r²SCAN+rVV10 can choose the wrong magnetic order, or give one to a crystal that really has none."], "caution": "Some of these results are doubtful; see the notes after them.", "structure": {"cell": {"a": 6.054, "b": 6.278, "c": 6.536, "alpha": 84.45, "beta": 88.09, "gamma": 79.04}, "sites": [["V", "2i", 0.2018, 0.1914, 0.0539], ["P", "2i", 0.3183, 0.7639, 0.8139], ["S", "2i", 0.0654, 0.033, 0.7535], ["S", "2i", 0.1135, 0.5375, 0.8003], ["S", "2i", 0.4016, 0.2668, 0.3576], ["S", "2i", 0.4175, 0.7923, 0.1079]], "relaxed_in": "r²SCAN+rVV10", "starting_structure": "a calculated one from the Alexandria database"}, "values": {"neel_temperature_K": 20, "mean_field_temperature_K": 71, "curie_weiss_temperature_K": 48, "model_keeps_the_order": true, "magnon_bandwidth_meV": 40, "fastest_magnon_speed_km_per_s": 3.4, "slowest_magnon_speed_km_per_s": 0.29, "mean_spins_with_what_they_induce_μB": {"V": 2.0}, "chief_couplings": [{"pair": "V–V", "distance_Å": 3.86, "neighbours": 1, "spins": "parallel", "J_meV": 12.5}, {"pair": "V–V", "distance_Å": 4.02, "neighbours": 1, "spins": "opposed", "J_meV": -0.44}, {"pair": "V–V", "distance_Å": 4.18, "neighbours": 1, "spins": "parallel", "J_meV": 5.8}, {"pair": "V–V", "distance_Å": 5.76, "neighbours": 1, "spins": "opposed", "J_meV": -2.4}, {"pair": "V–V", "distance_Å": 6.05, "neighbours": 2, "spins": "opposed", "J_meV": -0.08}, {"pair": "V–V", "distance_Å": 6.28, "neighbours": 2, "spins": "parallel", "J_meV": -1.4}, {"pair": "V–V", "distance_Å": 6.94, "neighbours": 1, "spins": "parallel", "J_meV": -0.12}, {"pair": "V–V", "distance_Å": 7.4, "neighbours": 1, "spins": "opposed", "J_meV": -0.23}, {"pair": "V–V", "distance_Å": 7.85, "neighbours": 2, "spins": "opposed", "J_meV": 0.09}]}, "ground_state": {"method": "r²SCAN+rVV10", "program": "dft", "energy_above_hull_meV_per_atom": 19, "magnetic_order": "antiferromagnetic"}, "notes_on_the_results": {"notes": ["They are fitted to E = −Σ J e·e over pairs of unit vectors, so a positive J favours parallel spins. There are 11 couplings, out to 7.8 Å, which take in those of longer bonds. Of the couplings, 2 are too small to tell from none, and taken as none. The fit misses the energies by 0.04 meV per spin, where those energies span 21 meV per spin.", "All of one atom's couplings add up to: V +18.5 meV. In such a sum each counts as positive where it favours this order. In the model, parallel spins lie 3.0 meV per spin above this order, with the structure held.", "In the model this order is stable against every small turn, so no spiral, canting or other order lies lower.", "In one direction its order has next to no stiffness, since its layers or chains are hardly coupled or since couplings cancel, and a lone layer or chain of such spins never quite orders. So the Monte Carlo's figure is only an estimate: the temperature at which the order spreads across the finite sample that was simulated, or across one of its layers. Whether and where the real crystal orders would depend on its anisotropy and on quantum fluctuations, which are left out.", "The remaining notes are on the crystal's structure and ground state.", "The crystal lies 19 meV per atom above another structure of this formula, one built by analogy in space group C2/m."]}, "run_times": {"this_property": ["r²SCAN+rVV10 single point, 22 runs (spin-polarised): from 4 s to 12 s (both of those: 24 atoms, 3×3×3 k-mesh) on 16 vCPUs, summing to 2.9 min.", "UppASD, classical Heisenberg Monte Carlo temperature scan with the model's ground state and spin waves (4 spins and 24 couplings per cell, supercells of some thousands of spins): 12 s on 16 vCPUs (AMD EPYC).", "Together these used 50 vCPU-minutes."]}}